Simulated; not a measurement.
{"formula": "ZnV2O6", "space_group": "C2/m", "property": "relaxed structure and formation energy", "method": {"name": "r²SCAN", "program": "dft", "known_error": "On oxides and halides in our tests, it missed measured formation enthalpies by 0.07 eV per atom and volumes by 1% on average. Its competing phases and elements may have used one too. Put on one zero, their energies agreed within 0.13 meV per atom in nine of ten, but about one magnetic run in fifty ended in another state."}, "notes": ["The hull is built from a list of measured and predicted phases of these elements, in the same method. Most of those were relaxed by a learned potential and then loosely by DFT, which in a few left the potential's cell as it was.", "In our tests the cohesive energies of 22 transition metals missed by 0.4 eV per atom on average, and a compound carries its elements' errors in proportion.", "A label such as O1 counts that element's sites, in the structure's order.", "The formation energy is relative to hcp Zn, bcc V and O₂ molecules.", "Our list of phases has no other structure of this formula, so none was compared.", "The relaxed crystal is itself among the listed phases, one from the Materials Project.", "In our tests on thirteen oxides of pentavalent V, the gap in r²SCAN was from 13% narrower than the measured one to 30% wider, and more often wider."], "structure": {"cell": {"a": 9.265, "b": 3.477, "c": 6.633, "beta": 110.34}, "sites": [["Zn", "2a", 0, 0, 0], ["V", "4i", 0.1958, 0, 0.6607], ["O", "4i", 0.0379, 0, 0.7276], ["O", "4i", 0.3059, 0, 0.4325], ["O", "4i", 0.3458, 0, 0.8888]], "relaxed_in": "r²SCAN", "before_relaxation": {"source": "a measured one from the Crystallography Open Database", "space_group": "C2", "cell": {"a": 9.242, "b": 3.526, "c": 6.574, "beta": 111.55}, "sites": [["Zn", "2a", 0, 0, 0], ["V", "4c", 0.191, 0.017, 0.653], ["O", "4c", 0.03, 0.025, 0.716], ["O", "4c", 0.152, 0.551, 0.109], ["O", "4c", 0.192, 0.511, 0.568]]}}, "values": {"formation_energy_eV_per_atom": -2.33, "energy_above_hull_meV_per_atom": 5, "cohesive_energy_eV_per_atom": 5.43, "band_gap_eV": 2.62, "gap_is_direct": false, "least_direct_gap_eV": 2.65, "density_g_per_cm3": 4.36, "volume_Å3_per_atom": 11.13, "magnetic_order": "none", "dimensions_of_bonding": 3, "is_polar": false, "nearest_neighbours_Å": {"V–O": 1.66, "Zn–O": 1.96}, "neighbours": {"Zn": "6 O (2 at 1.96 and 4 at 2.21 Å, the nearest two 180° apart) [ZnO₆ octahedron, uneven bonds, angles 76 to 104°]", "V": "5 O (4 at 1.66 to 1.84 and 1 at 2.10 Å) [distorted VO₅ square pyramid; 1 more O at 2.73 Å]", "O1": "1 V at 1.67 Å and 1 Zn at 1.96 Å (V–O–Zn 134°)", "O2": "3 V (2 at 1.84 and 1 at 2.10 Å, the nearest two 141° apart)", "O3": "1 V at 1.66 Å and 2 Zn at 2.21 Å"}, "shortest_distances_of_other_pairs_Å": {"V–V": 3.17, "Zn–V": 3.35, "Zn–Zn": 3.48}, "lowest_mixture_of_other_formulas": [{"formula": "Zn2V2O7", "space_group": "C2/c", "share_of_atoms": 0.611, "formation_energy_eV_per_atom": -2.244, "structure_is_from": "the Materials Project"}, {"formula": "V2O5", "space_group": "P4/n", "share_of_atoms": 0.389, "formation_energy_eV_per_atom": -2.478, "structure_is_from": "our own calculations"}], "energy_above_that_mixture_meV_per_atom": 5}, "measured": ["Measured at an unlisted temperature, in space group C2: a = 9.242 Å, b = 3.526 Å, c = 6.574 Å and β = 111.55° (Comptes Rendus Hebdomadaires des Seances de l'Academie des Sciences, Serie C, Sciences Chimiques 267, 227, 1968; COD 1534159). The relaxed volume is 0.6% larger. The relaxed crystal is more symmetric than the measured one: its cell's shape differs by strains of up to 2.0%, and its atoms are displaced by up to 0.10 Å.", "The measured optical gap is 2.09 eV, from a Tauc plot for an indirect gap, at an unstated temperature, by diffuse reflectance, on a powder, for the crystal whose published structure has space group C2 (Lakshminarasimhan et al., Journal of Solid State Chemistry, 2022).", "The measured static permittivity is 14.6, by microwave dielectric measurement, on a sintered ceramic, for the crystal whose published structure has space group C2 (Lin et al., Journal of the European Ceramic Society, 2024).", "Measured on ZnV2O6 (C2): density 4350 kg/m³.", "Measured: smallest direct gap 2.6 eV (powder, diffuse reflectance).", "Measured on V2ZnO6 (C2): volume 11.07 Å³/atom (diffraction)."], "notes_on_the_results": {"notes": ["DFT reaches this structure both by itself and after a learned potential has taken the relaxation's first steps. No distortion of lower symmetry was looked for, except any that an order of spins or orbitals brings, so the crystal may be unstable against one.", "The crystal's relaxation began in space group C2 with 9 atoms in the primitive cell, and ended within 0.03 Å of the higher symmetry of space group C2/m.", "Through its 6 O, Zn shares edges with 2 Zn, and corners with 6 V. Through its 5 O, V shares edges with 2 V, and corners with 3 Zn and 2 V (V–O–V 141°).", "The V₂O₅ in the mixture lies 12 meV per atom below a measured form, which is in space group Pmmn (COD 2020756).", "No moments survive from a start with parallel spins.", "The band gap is indirect, from the zone-boundary point k = (0.5, 0.5, −0.5) to a point near k = (0.53, 0.38, −0.52). At their nearest, the two edges' k-points lie 0.21 Å⁻¹ apart. The least direct gap lies at a point near k = (0.5, 0.41, −0.55). Here k is in the reciprocal axes of the conventional cell."]}, "run_times": {"relaxation_and_ground_state": ["r²SCAN single point, 3 runs (9 atoms): from 7 s (108 k-points, spin-polarised) to 11 s (480 k-points) on 4 vCPUs, summing to 29 s.", "r²SCAN relaxation, 3 runs (9 atoms): from 6 s (108 k-points, 2 steps) to 19 s (80 k-points, 17 steps) on 4 vCPUs, summing to 36 s.", "r²SCAN single point with band energies, 3 runs (9 atoms, 108 k-points): from 4 s (bands at 30 k-points) to 8 s (bands at 166 k-points) on 4 vCPUs, summing to 18 s.", "Together these used 5.5 vCPU-minutes."]}}